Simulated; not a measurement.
{"material": "6 layers of WSe₂, stacked as AbA BcB CaC BcB CaC AbA", "series": ["6 layers of WSe₂: the stacking changes"], "method": "Plane-wave PAW DFT in VASP, with static nuclei and a dipole correction, for a free-standing stack. It's relaxed in r²SCAN+rVV10 at 380 eV and 12×12 k-points, and again in each of rev-vdW-DF2, optB86b-vdW and LDA, on that method's own lattice. The lattice is the lone layer's. HSE06-D3(BJ) gives single points on the r²SCAN+rVV10 structures, at 350 eV and 6×6 k-points. Levels are generalised Kohn–Sham ones, on the mesh and the lines of symmetry, or for HSE06 on its mesh and at the main method's edges and valleys. Spin–orbit coupling is left out unless it's named, and starts with spin were tried in r²SCAN+rVV10. Each layer's type of structure is assumed, and it may never have been made in that form. The stacking is chosen, and keeps its threefold symmetry. It needn't be the lowest. The FFT grids are set by hand, so that compared runs share them, and VASP warns wherever one is under its accurate size.", "definitions": "A stacking's letters are its planes' sites from the bottom, with capitals for the anions and a space between layers. Two layers are parallel if the sites run the same way from the first plane of each to its second. The binding energy is against the layers alone on the same lattice, per area of one interface, and a spacing is between the facing planes of atoms. The potential's step is the electrostatic potential in the vacuum above less that below, and so is positive where the dipole points up. An electron's vacuum level is that much higher below than above. The polarisation is the dipole per area, which is ε₀ times the step. The moved electrons are those that cross the middle of a gap as the layers are put together.", "known_errors": ["Against measurements, r²SCAN+rVV10's mean absolute error, as a share of their mean, is 16% for the steps of BN's and four dichalcogenides' parallel stacks of 2 to 6 layers (chiefly Wang et al., arXiv:2108.07659, and Cao et al., arXiv:2407.20303; 14 values, mostly too low; 18% in changes between like cases, with 13 of 16 the right way; mark met); 0.3% for hexagonal layers' lattice constants, against their bulk crystals' (11 values, mostly too high; 2.2% in changes between like cases, with 53 of 53 the right way; mark met); 1.6% for the distances between layers' middles, against their bulk crystals' (13 values, mostly too high; 3.4% in changes between like cases, with 67 of 67 the right way; mark met). The marks are our own, and were set beforehand.", "r²SCAN+rVV10's steps are 10% off measured ones in bilayers and 20% in thicker stacks, for BN and dichalcogenides. It puts MoS₂'s above those of WS₂, MoSe₂ and WSe₂, where the one study of all four puts it lowest.", "The LDA has no long-range dispersion. Its binding energies in an early sample of bilayers differ from r²SCAN+rVV10's by 34% (144 cases, mostly below, and 50% at worst).", "Band edges and gaps weren't checked against measurements. These methods' gaps, HSE06's included, are usually under a free layer's quasiparticle gap."], "layers": [{"layer": "WSe₂", "structure": "trigonal prismatic (H)", "r²SCAN+rVV10": {"own_lattice_constant_A": 3.303, "strain_percent": 0.0, "size_of_its_own_step_V": 0.0}}], "each_layer_against_the_one_below": ["parallel", "parallel", "parallel", "parallel", "parallel"], "lattice_constant_A": {"r²SCAN+rVV10": 3.303, "rev-vdW-DF2": 3.299, "optB86b-vdW": 3.297, "LDA": 3.252}, "binding_energy_meV_per_A2": {"r²SCAN+rVV10": 21.92, "LDA": 12.44}, "spacings_from_the_bottom_A": {"r²SCAN+rVV10": [3.275, 3.266, 3.266, 3.267, 3.275], "rev-vdW-DF2": [3.182, 3.182, 3.184, 3.183, 3.182], "optB86b-vdW": [3.197, 3.197, 3.198, 3.198, 3.198], "LDA": [3.076, 3.085, 3.089, 3.087, 3.077]}, "potential's_step_mV": {"r²SCAN+rVV10": -145.7, "rev-vdW-DF2": -160.5, "optB86b-vdW": -152.3, "LDA": -199.7, "HSE06-D3(BJ)": -137.3}, "methods_agree_on_its_sign": "yes", "polarisation_pC_per_m": {"r²SCAN+rVV10": -1.29, "rev-vdW-DF2": -1.421, "optB86b-vdW": -1.348, "LDA": -1.768, "HSE06-D3(BJ)": -1.216}, "rise_of_the_mean_potential_at_the_atoms_from_each_layer_to_the_next_mV": {"r²SCAN+rVV10": [-40.4, -47.5, 46.9, -48.4, -54.9], "rev-vdW-DF2": [-42.8, -51.6, 50.3, -52.3, -62.2], "rev-vdW-DF2 with spin–orbit coupling": [-42.5, -50.9, 49.3, -51.7, -61.5], "optB86b-vdW": [-41.1, -48.9, 47.6, -49.7, -58.5], "LDA": [-52.5, -63.2, 60.8, -63.6, -78.3], "HSE06": [-37.3, -44.9, 44.3, -45.6, -52.5]}, "electrons_moved_up_across_each_gap_1e12_per_cm2": {"r²SCAN+rVV10": [1.35, 1.47, -1.5, 1.48, 1.5]}, "gap_eV": {"r²SCAN+rVV10": 1.22, "rev-vdW-DF2": 1.03, "rev-vdW-DF2 with spin–orbit coupling": 0.866, "optB86b-vdW": 1.058, "LDA": 0.945, "HSE06": 1.611}, "valence_and_conduction_edges_against_the_vacuum_above_eV": {"r²SCAN+rVV10": [-5.121, -3.9], "rev-vdW-DF2": [-5.151, -4.12], "rev-vdW-DF2 with spin–orbit coupling": [-5.085, -4.219], "optB86b-vdW": [-5.111, -4.053], "LDA": [-5.147, -4.201], "HSE06": [-5.291, -3.679]}, "their_places": {"r²SCAN+rVV10": ["Γ, with 1%, 11%, 26%, 30%, 25% and 8% on the layers from the bottom", "0.56 of the way from Γ to K, with 12%, 24%, 24%, 26%, 12% and 2% on the layers from the bottom"], "rev-vdW-DF2 with spin–orbit coupling": ["K, with 0%, 0%, 0%, 0%, 1% and 99% on the layers from the bottom", "0.56 of the way from Γ to K, with 14%, 24%, 22%, 25%, 11% and 2% on the layers from the bottom"], "HSE06": ["Γ, with 2%, 11%, 27%, 30%, 24% and 7% on the layers from the bottom", "0.56 of the way from Γ to K, with 12%, 23%, 25%, 26%, 12% and 3% on the layers from the bottom"]}, "r²SCAN+rVV10_structure": {"cell_A": [[2.8606, -1.6516, 0.0], [2.8606, 1.6516, 0.0], [0.0, 0.0, 51.0]], "fractional_positions": {"Se": "0.0000 0.0000 0.1435; 0.0000 0.0000 0.2089; 0.3333 0.3333 0.2731; 0.3333 0.3333 0.3385; 0.6667 0.6667 0.4026; 0.6667 0.6667 0.4680; 0.3333 0.3333 0.5320; 0.3333 0.3333 0.5974; 0.6667 0.6667 0.6615; 0.6667 0.6667 0.7269; 0.0000 0.0000 0.7911; 0.0000 0.0000 0.8565", "W": "0.3333 0.3333 0.1762; 0.6667 0.6667 0.3058; 0.0000 0.0000 0.4353; 0.6667 0.6667 0.5647; 0.0000 0.0000 0.6942; 0.3333 0.3333 0.8238"}}, "run_times": ["r²SCAN+rVV10 relaxation in VASP, 3 runs (3 atoms): 64 to 159 s each on 8 vCPUs (AMD EPYC).", "r²SCAN+rVV10 relaxation in VASP (18 atoms): 1,501 s on 16 vCPUs (AMD EPYC).", "r²SCAN+rVV10 single point and bands in VASP (18 atoms): 553 s on 32 vCPUs (AMD EPYC).", "rev-vdW-DF2 relaxation in VASP, 2 runs (3 atoms): 74 to 81 s each on 8 vCPUs (AMD EPYC).", "rev-vdW-DF2 relaxation in VASP (18 atoms): 713 s on 16 vCPUs (AMD EPYC).", "rev-vdW-DF2 single point and bands in VASP (18 atoms): 205 s on 32 vCPUs (Intel Xeon).", "rev-vdW-DF2 single point and bands with spin–orbit coupling in VASP (18 atoms): 1,234 s on 32 vCPUs (AMD EPYC).", "optB86b-vdW relaxation in VASP, 2 runs (3 atoms): 79 to 81 s each on 8 vCPUs (AMD EPYC, Intel Xeon).", "optB86b-vdW relaxation in VASP (18 atoms): 554 s on 16 vCPUs (AMD EPYC).", "optB86b-vdW single point and bands in VASP (18 atoms): 219 s on 32 vCPUs (AMD EPYC).", "LDA relaxation in VASP, 2 runs (3 atoms): 29 to 35 s each on 8 vCPUs (AMD EPYC).", "LDA relaxation in VASP (18 atoms): 761 s on 16 vCPUs (AMD EPYC).", "LDA single point and bands in VASP (18 atoms): 112 s on 32 vCPUs (AMD EPYC).", "r²SCAN+rVV10 single points with spin in VASP (18 atoms): 1,746 s on 16 vCPUs (Intel Xeon).", "r²SCAN+rVV10 single points of the layers, together and alone, in VASP (18 atoms): 1,004 s on 16 vCPUs (AMD EPYC).", "HSE06-D3(BJ) single point in VASP (18 atoms): 1,174 s on 32 vCPUs (AMD EPYC)."]}